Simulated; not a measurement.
{"formula": "Y5Ge3C", "space_group": "P6_3/mcm", "property": "shifts of the vibrations at Γ with pressure", "method": {"name": "harmonic modes at Γ, from force constants by perturbation theory in r²SCAN, in cells with 2% less and more volume, with the shape and atoms relaxed", "program": "The DFT code, with our own scripts for the modes and their slopes", "known_error": "In our only test on a metal, Sb, the slope was nearly twice the measured one, while in 14 insulators without moments, half of 62 measured slopes, all under 10 cm⁻¹ per GPa, were met within 0.4."}, "notes": ["A Grüneisen parameter is −d ln ν/d ln V, and a slope is that times the frequency over the bulk modulus, both at zero pressure and 0 K.", "A line whose frequency is imaginary or zero is given no shift.", "In our tests, two codes' Grüneisen parameters differed by up to 0.15 for lines above 170 cm⁻¹, and mostly by up to 0.4 for those from 90 to 150, and none under 90 was compared. For a line near 90 cm⁻¹ that pressure softens fast, they were −5.9 and −4.4.", "In our tests on 20 non-magnetic metals in r²SCAN, 1.5 times the k-points along each axis changed the highest line's Grüneisen parameter by 3% or less in 18, and by 10 and 14% in the other two.", "A negative frequency is an imaginary one.", "The k-points can move a metal's low modes far: in our tests a denser mesh raised one by half in one metal, and made a large imaginary one real in another."], "caution": "Some of these results are doubtful; see the notes after them.", "values": {"highest_mode_slope_cm-1_per_GPa": 6.1, "highest_mode_gruneisen_parameter": 0.88, "least_gruneisen_parameter_of_modes_from_50_cm-1": 0.41, "modes": [{"frequency_cm-1": -18, "symmetry": "E1g", "allowed_in": "Raman", "gruneisen_parameter": null, "slope_cm-1_per_GPa": null, "kinetic_energy_and_motion": "Y 59%, Ge 41%"}, {"frequency_cm-1": 64, "symmetry": "A2u", "allowed_in": "infrared", "gruneisen_parameter": 1.7, "slope_cm-1_per_GPa": 1.4, "kinetic_energy_and_motion": "Y 68%, Ge 29%"}, {"frequency_cm-1": 67, "symmetry": "E2u", "allowed_in": "neither Raman nor infrared", "gruneisen_parameter": 3.5, "slope_cm-1_per_GPa": 2.9, "kinetic_energy_and_motion": "Ge 90%"}, {"frequency_cm-1": 89, "symmetry": "E2g", "allowed_in": "Raman", "gruneisen_parameter": 2.0, "slope_cm-1_per_GPa": 2.2, "kinetic_energy_and_motion": "Y 63%, Ge 37%"}, {"frequency_cm-1": 100, "symmetry": "B2g", "allowed_in": "neither Raman nor infrared", "gruneisen_parameter": 1.8, "slope_cm-1_per_GPa": 2.3, "kinetic_energy_and_motion": "Ge 81%, Y 19%"}, {"frequency_cm-1": 106, "symmetry": "E1g", "allowed_in": "Raman", "gruneisen_parameter": 1.9, "slope_cm-1_per_GPa": 2.5, "kinetic_energy_and_motion": "Y 99%"}, {"frequency_cm-1": 106, "symmetry": "E2u", "allowed_in": "neither Raman nor infrared", "gruneisen_parameter": 1.8, "slope_cm-1_per_GPa": 2.4, "kinetic_energy_and_motion": "Y 99%"}, {"frequency_cm-1": 115, "symmetry": "A2g", "allowed_in": "neither Raman nor infrared", "gruneisen_parameter": 1.6, "slope_cm-1_per_GPa": 2.2, "kinetic_energy_and_motion": "Y 82%, Ge 18%"}, {"frequency_cm-1": 117, "symmetry": "B1g", "allowed_in": "neither Raman nor infrared", "gruneisen_parameter": 1.7, "slope_cm-1_per_GPa": 2.5, "kinetic_energy_and_motion": "Y 100%"}, {"frequency_cm-1": 119, "symmetry": "E1u", "allowed_in": "infrared", "gruneisen_parameter": 0.9, "slope_cm-1_per_GPa": 1.3, "kinetic_energy_and_motion": "Y 66%, Ge 32%"}, {"frequency_cm-1": 126, "symmetry": "E2g", "allowed_in": "Raman", "gruneisen_parameter": 1.5, "slope_cm-1_per_GPa": 2.3, "kinetic_energy_and_motion": "Y 78%, Ge 22%"}, {"frequency_cm-1": 134, "symmetry": "E2u", "allowed_in": "neither Raman nor infrared", "gruneisen_parameter": 1.5, "slope_cm-1_per_GPa": 2.5, "kinetic_energy_and_motion": "Y 92%"}, {"frequency_cm-1": 137, "symmetry": "A2u", "allowed_in": "infrared", "gruneisen_parameter": 1.8, "slope_cm-1_per_GPa": 3.1, "kinetic_energy_and_motion": "Y 61%, Ge 38%"}, {"frequency_cm-1": 139, "symmetry": "B2u", "allowed_in": "neither Raman nor infrared", "gruneisen_parameter": 1.6, "slope_cm-1_per_GPa": 2.8, "kinetic_energy_and_motion": "Y 94%"}, {"frequency_cm-1": 142, "symmetry": "E1g", "allowed_in": "Raman", "gruneisen_parameter": 1.8, "slope_cm-1_per_GPa": 3.2, "kinetic_energy_and_motion": "Ge 58%, Y 42%"}, {"frequency_cm-1": 142, "symmetry": "A1g", "allowed_in": "Raman", "gruneisen_parameter": 1.2, "slope_cm-1_per_GPa": 2.1, "kinetic_energy_and_motion": "Ge 97%"}, {"frequency_cm-1": 148, "symmetry": "B1u", "allowed_in": "neither Raman nor infrared", "gruneisen_parameter": 1.4, "slope_cm-1_per_GPa": 2.6, "kinetic_energy_and_motion": "Ge 97%"}, {"frequency_cm-1": 149, "symmetry": "E2g", "allowed_in": "Raman", "gruneisen_parameter": 1.2, "slope_cm-1_per_GPa": 2.2, "kinetic_energy_and_motion": "Y 92%"}, {"frequency_cm-1": 153, "symmetry": "E1u", "allowed_in": "infrared", "gruneisen_parameter": 1.7, "slope_cm-1_per_GPa": 3.1, "kinetic_energy_and_motion": "Y 52%, Ge 48%"}, {"frequency_cm-1": 164, "symmetry": "A2g", "allowed_in": "neither Raman nor infrared", "gruneisen_parameter": 0.9, "slope_cm-1_per_GPa": 1.8, "kinetic_energy_and_motion": "Ge 61%, Y 39%"}, {"frequency_cm-1": 164, "symmetry": "E2g", "allowed_in": "Raman", "gruneisen_parameter": 1.9, "slope_cm-1_per_GPa": 3.8, "kinetic_energy_and_motion": "Ge 73%, Y 27%"}, {"frequency_cm-1": 166, "symmetry": "B2g", "allowed_in": "neither Raman nor infrared", "gruneisen_parameter": 1.0, "slope_cm-1_per_GPa": 2.1, "kinetic_energy_and_motion": "Y 81%, Ge 19%"}, {"frequency_cm-1": 170, "symmetry": "E1u", "allowed_in": "infrared", "gruneisen_parameter": 1.9, "slope_cm-1_per_GPa": 4.0, "kinetic_energy_and_motion": "Ge 59%, Y 41%"}, {"frequency_cm-1": 173, "symmetry": "E2g", "allowed_in": "Raman", "gruneisen_parameter": 1.81, "slope_cm-1_per_GPa": 3.9, "kinetic_energy_and_motion": "Ge 60%, Y 40%"}, {"frequency_cm-1": 186, "symmetry": "B2u", "allowed_in": "neither Raman nor infrared", "gruneisen_parameter": 1.51, "slope_cm-1_per_GPa": 3.5, "kinetic_energy_and_motion": "Ge 94%"}, {"frequency_cm-1": 187, "symmetry": "E1u", "allowed_in": "infrared", "gruneisen_parameter": 1.44, "slope_cm-1_per_GPa": 3.3, "kinetic_energy_and_motion": "Y 73%, Ge 27%"}, {"frequency_cm-1": 196, "symmetry": "B1u", "allowed_in": "neither Raman nor infrared", "gruneisen_parameter": 0.77, "slope_cm-1_per_GPa": 1.9, "kinetic_energy_and_motion": "Y 99%"}, {"frequency_cm-1": 215, "symmetry": "A2g", "allowed_in": "neither Raman nor infrared", "gruneisen_parameter": 1.53, "slope_cm-1_per_GPa": 4.1, "kinetic_energy_and_motion": "Y 79%, Ge 21%"}, {"frequency_cm-1": 225, "symmetry": "B1u", "allowed_in": "neither Raman nor infrared", "gruneisen_parameter": 0.86, "slope_cm-1_per_GPa": 2.4, "kinetic_energy_and_motion": "Y 98%"}, {"frequency_cm-1": 230, "symmetry": "A1g", "allowed_in": "Raman", "gruneisen_parameter": 0.41, "slope_cm-1_per_GPa": 1.1, "kinetic_energy_and_motion": "Y 97%"}, {"frequency_cm-1": 366, "symmetry": "E2u", "allowed_in": "neither Raman nor infrared", "gruneisen_parameter": 1.1, "slope_cm-1_per_GPa": 5.0, "kinetic_energy_and_motion": "C 99%; stretches Y–C"}, {"frequency_cm-1": 390, "symmetry": "A2u", "allowed_in": "infrared", "gruneisen_parameter": 1.45, "slope_cm-1_per_GPa": 7.0, "kinetic_energy_and_motion": "C 95%; stretches Y–C"}, {"frequency_cm-1": 396, "symmetry": "E1u", "allowed_in": "infrared", "gruneisen_parameter": 0.76, "slope_cm-1_per_GPa": 3.7, "kinetic_energy_and_motion": "C 96%; stretches Y–C"}, {"frequency_cm-1": 564, "symmetry": "B1u", "allowed_in": "neither Raman nor infrared", "gruneisen_parameter": 0.88, "slope_cm-1_per_GPa": 6.1, "kinetic_energy_and_motion": "C 100%; stretches Y–C"}], "bulk_modulus_GPa": 81, "percent_change_of_axes_for_1_percent_of_volume": {"a": 0.28, "c": 0.43}}, "structure": {"cell": {"a": 8.479, "c": 6.523}, "sites": [["Y", "4d", "1/3", "2/3", 0], ["Y", "6g", 0.2205, 0, 0.25], ["Ge", "6g", 0.5892, 0, 0.25], ["C", "2b", 0, 0, 0]], "relaxed_in": "r²SCAN", "starting_structure": "a calculated one from the Materials Project"}, "ground_state": {"method": "r²SCAN", "program": "dft", "energy_above_hull_meV_per_atom": 34, "magnetic_order": "none"}, "notes_on_the_results": {"notes": ["If it's really a metal, free electrons largely hide the infrared lines.", "The lowest frequency is too near zero to tell whether the crystal would distort, since for such a vibration a real one under 48 cm⁻¹ can't be told from an imaginary one.", "Its harmonic spectrum, by frozen waves, has a mode of 22i cm⁻¹ at M, so the crystal may distort at 0 K, and all of this is for the undistorted structure."]}, "run_times": {"this_property": ["r²SCAN relaxation in a fixed cell, 5 runs (18 atoms, 288 k-points): from 12 s to 33 s (both of those: 3 steps) on 16 vCPUs, summing to 98 s.", "r²SCAN DFPT Γ-point phonons with their ground state, 3 runs (18 atoms, 288 k-points): 31 to 47 min each on 16 vCPUs (Intel Xeon), summing to 2.0 h.", "Together these used 32 vCPU-hours."]}}